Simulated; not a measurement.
{"formula": "RhBi", "space_group": "P6_3/mmc", "property": "pair of antisites", "of": {"defect": "Bi and Rh on each other's sites", "charge": 0}, "method": {"name": "r²SCAN supercell, relaxed in a fixed cell", "program": "dft", "known_error": "It wasn't checked against measurement; in our tests larger cells changed it by up to 0.52 eV, and may change it by more where the two atoms aren't neighbours or leave their sites."}, "notes": ["Two nearby atoms of unlike elements, from among Bi and Rh, were exchanged in a supercell of 48 atoms that repeats every 10.0 Å, and all atoms were relaxed in the fixed cell.", "The values leave out spin–orbit coupling."], "values": {"energy_to_exchange_two_nearby_atoms_eV": 3.85}, "structure": {"cell": {"a": 4.13, "c": 5.691}, "sites": [["Rh", "2a", 0, 0, 0], ["Bi", "2c", "1/3", "2/3", 0.25]], "relaxed_in": "r²SCAN", "starting_structure": "a measured one from the Crystallography Open Database"}, "ground_state": {"method": "r²SCAN", "program": "dft", "energy_above_hull_meV_per_atom": 0, "magnetic_order": "none"}, "notes_on_the_results": {"notes": ["The cheapest pair that stays exchanged is Bi–Rh (4.98 Å), whose exchange takes 3.85 eV.", "The mean distance to the atoms that were nearest to each site goes from 2.78 to 2.81 Å with Rh on Bi's site (6 Rh, which end at 2.63 to 3.13 Å) and from 2.79 to 3.16 Å with Bi on Rh's site (2 Rh and 6 Bi, which end at 2.77 to 3.67 Å). Those atoms are each site's nearest before the swap, and needn't be so afterwards. The distances that shorten by 0.4 Å or more, to under 3.6 Å, are 1 Bi–Rh from 3.71 to 2.66 Å, 2 Bi–Rh from 4.13 to 2.99 Å, 1 Rh–Rh from 4.13 to 3.48 Å and 1 Rh–Rh from 4.13 to 3.58 Å. In all, 2 Bi move by 1.1 to 1.2 Å.", "The final run's finer k-points lowered the swap's energy by 0.27 eV, which is included. A learned potential (PET-OMat) gave DFT its first guesses, and found no other low minimum by pushing the atoms around this pair, leaving aside any in which it goes back. Also relaxed: Bi–Rh (4.89 Å), 0.21 eV higher. That comparison is only on the relaxation's coarser k-points. Bi–Rh (2.78 Å) doesn't count, since on relaxing one of the two atoms goes back to its own site. But the exchange of Bi–Rh (2.78 Å) then leaves another defect, with an atom of Rh 2.7 Å from the nearest Rh site. That takes only about 1.1 eV, on the relaxation's k-points and with no further check, so the crystal may disorder more easily than its swap suggests."]}, "run_times": {"this_property": ["The learned potential PET-OMat, relaxations of a supercell with an antisite pair, 2 runs (48 atoms): 28 s (1 defect position) and 39 s (2 defect positions) on 16 vCPUs (AMD EPYC).", "r²SCAN relaxation in a fixed cell, 4 runs (48 atoms, 3×3×3 k-mesh): from 94 s (5 steps) to 3.9 min (16 steps) on 16 vCPUs (AMD EPYC), summing to 8.8 min.", "r²SCAN single point, 8 runs (48 atoms): from 2.5 min (3×3×3 k-mesh, spin-polarised) to 4.2 min (128 k-points) on 16 vCPUs (AMD EPYC), summing to 25 min.", "r²SCAN single point, 2 runs (4 atoms): 7 s (324 k-points) and 14 s (1,536 k-points) on 4 vCPUs (AMD EPYC).", "Together these used 9.3 vCPU-hours.", "Its runs, timed or not, include those on the perfect crystal."]}}